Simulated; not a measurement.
{"formula": "Tl3Ce2NpSe6", "space_group": "C2/m", "property": "refractive index and optical absorption", "method": {"name": "r²SCAN+rVV10 by independent particles, moved to HSE06's gap, without excitons, local fields, phonons or spin–orbit coupling", "program": "dft", "known_error": "We have no test on magnets, and in our tests on 54 other crystals with direct gaps over 1.2 eV, it missed the refractive index measured below the gap by 3% on average."}, "notes": ["Spin–orbit coupling, which is left out, splits a partly filled f shell, and may change the gap and this spectrum markedly.", "The onsets share the error of HSE06's gap. We have no test on such magnets, and in our tests on four magnetic dioxides of actinides HSE06 missed the measured gap by 0.3 eV on average.", "Coordinates of k are in the reciprocal axes of the conventional cell.", "The remaining notes are on the crystal's structure and ground state.", "r²SCAN leaves the 4f electron of trivalent Ce at the Fermi level, which can make an insulator a metal. A partly filled 4f shell has several states in r²SCAN, and a calculation can end in one that is up to 0.1 eV per atom above the lowest.", "A partly filled 5f shell has several states in r²SCAN, and a calculation can end in one that is up to 0.1 eV per atom above the lowest, with another gap and another ranking of the magnetic orders.", "The ground state's moments on neptunium are the spins alone, without the orbital moments that spin–orbit coupling brings. The real moments on neptunium, and their order, may be quite different, or they may vanish.", "r²SCAN puts the filled 5f levels of neptunium too high and the empty ones too low, so the real gap may be much wider than r²SCAN's.", "With spin–orbit coupling a gap in r²SCAN+rVV10 is usually too narrow, so it needn't be nearer the real one than the gap without.", "r²SCAN+rVV10 can choose the wrong magnetic order, or give one to a crystal that really has none."], "caution": "Some of these results are doubtful; see the notes after them.", "structure": {"cell": {"a": 7.47, "b": 12.939, "c": 8.018, "beta": 108.1}, "sites": [["Tl", "2a", 0, 0, 0], ["Tl", "4g", 0, 0.3329, 0], ["Ce", "4h", 0, 0.1666, 0.5], ["Np", "2d", 0, 0.5, 0.5], ["Se", "4i", 0.2413, 0, 0.7126], ["Se", "8j", 0.2354, 0.3352, 0.7114]], "relaxed_in": "r²SCAN+rVV10", "starting_structure": "a calculated one from the Alexandria database"}, "values": {"refractive_index_at_long_wavelengths": 2.52, "electronic_permittivity": 6.37, "refractive_index_at_589_nm": 2.68, "refractive_index_at_589_nm_by_polarisation": {"perpendicular to the ab plane": 2.62, "along a": 2.72, "along b": 2.72}, "birefringence_at_long_wavelengths": 0.05, "birefringence_at_589_nm": 0.097, "abbe_number": null, "onset_of_direct_absorption_at_1_per_μm_eV": 2.55, "onset_above_band_gap_eV": 0.54, "onset_of_direct_absorption_at_10_per_μm_eV": 3.17, "direct_absorption_at_589_nm_per_μm": 0, "efficiency_of_an_ideal_solar_cell_0.5_μm_thick_by_direct_absorption_percent": 7.3}, "ground_state": {"method": "r²SCAN+rVV10", "program": "dft", "energy_above_hull_meV_per_atom": 0, "magnetic_order": "ferromagnetic", "kind_of_order_is_decided_in_this_method": false}, "notes_on_the_results": {"notes": ["Every transition is moved up by 1.60 eV, which makes the least direct gap 2.49 eV, as in HSE06. The band gap in HSE06 is 2.01 eV, and without a phonon or the flip of a spin nothing is absorbed between the two.", "The transition across r²SCAN+rVV10's least direct gap, at a point near k = (0.16, 0, −0.24), is forbidden or nearly so: its Kane energy 2|p|²/m is under 0.01 eV. The first transition at that point whose mean Kane energy is 1 eV or more lies 2.57 eV higher.", "Some polarisation reaches 1 per μm at 2.54 eV, and each has done so by 2.95 eV. But they don't all reach it at once until 3.11 eV.", "Up to 9 eV, the mean ε₂, smoothed by 0.1 eV, has peaks of 3.0 at 3.3 eV and 14 at 6.0 eV.", "The mean index rises by 0.1922 from 656 to 486 nm, for an Abbe number of 8.8, which doesn't count, since the crystal absorbs at or near those wavelengths.", "Sunlight (AM1.5G) offers 14.3 mA/cm² above the band gap of 2.01 eV, of which a film 500 nm thick on a mirror, with no reflection at its front, absorbs 4.7 by direct transitions. With only the radiative loss of a perfect absorber with that gap, a film's efficiency would be 7.3%. That is as uncertain as the absorption near the edge.", "The shift exceeds the gap that it corrects, so the strength of the absorption near the edge is uncertain. Where that absorption is strong, the index is uncertain too, even at long wavelengths. In a magnet one shift for all transitions is crude, and those within an ion's own shell, which colour many such crystals, are missing. With Tl and Np, spin–orbit coupling could lower the edge by anything from almost nothing to about 1.2 eV, and no value from this spectrum is corrected for that. If p, d or f levels of Tl and Np form a band edge, spin–orbit coupling mixes them, which can brighten a weak or forbidden transition, though not one that parity forbids, and can shrink the spread between polarisations. r²SCAN+rVV10 misplaces the f levels of Ce and Np, so the transitions from or to them are unreliable.", "The remaining notes are on the crystal's structure and ground state.", "The magnetic order is undecided, since the lowest states are too close to rank with confidence."]}, "run_times": {"this_property": ["HSE06 single point with band energies, 2 runs (12 atoms, 3×3×3 k-mesh, bands at 7 k-points, spin-polarised): 4.6 to 17 min each on 16 vCPUs.", "PBEsol+U single point, 2 runs (12 atoms, 8 k-points, spin-polarised): 41 s to 3.4 min each on 4 vCPUs (Intel Xeon).", "PBEsol+U search for the lowest filling of the orbitals (12 atoms, 8 k-points, spin-polarised, light settings): 2.2 min on 4 vCPUs (Intel Xeon).", "r²SCAN+rVV10 single point with independent-particle optics, 2 runs (12 atoms, 108 k-points, spin-polarised): 5.0 min (1 k-point for the optics, 56 empty bands) and 7.3 min (101 empty bands, k·p interpolation between the k-points) on 16 vCPUs.", "Together these used 9.4 vCPU-hours."]}}